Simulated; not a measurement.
{"formula": "Al2CO", "space_group": "I-42d", "property": "electric field gradients and quadrupole couplings", "method": {"name": "r²SCAN", "program": "dft", "known_error": "In our tests on 74 crystals, 83 quadrupole couplings of various elements lay typically 10% from the measured ones, and within 25% four times in five, though small ones can be far off."}, "notes": ["The gradients are for atoms at rest. Vzz is the tensor's principal value of largest size. A coupling is the size of eQVzz/h, for the isotope's tabulated quadrupole moment Q (Stone, IAEA, INDC(NDS)-0833, 2021).", "The remaining notes are on the crystal's structure and ground state.", "The gap in r²SCAN is typically 20 to 30% too narrow, by our tests."], "values": {"sites": {"Al": {"Vzz_1e21_V_per_m2": -6.33, "asymmetry": 0.39, "Vzz_axis": "at 34° to its shortest bond (to C)", "isotope": "27Al", "quadrupole_coupling_size_MHz": 22.4, "highest_NQR_line_MHz": 6.55}, "C": {"Vzz_1e21_V_per_m2": -0.54, "asymmetry": 0.0}, "O": {"Vzz_1e21_V_per_m2": 1.51, "asymmetry": 0.0, "isotope": "17O", "quadrupole_coupling_size_MHz": 0.935, "highest_NQR_line_MHz": 0.281}}}, "structure": {"cell": {"a": 4.413, "c": 9.179}, "sites": [["Al", "8d", 0.2392, 0.25, 0.125], ["C", "4a", 0, 0, 0], ["O", "4b", 0, 0, 0.5]], "relaxed_in": "r²SCAN", "starting_structure": "a calculated one from the Alexandria database"}, "ground_state": {"method": "r²SCAN", "program": "dft", "energy_above_hull_meV_per_atom": 102, "magnetic_order": "none"}, "notes_on_the_results": {"notes": ["By Löwdin's projections, Al's p orbital along the axis of Vzz holds 0.57 electrons, and the two across it 0.40 each on average. These counts move charge from anions to cations, so they compare only between sites with like neighbours, and to about 0.03 electron. In our tests an imbalance of under 0.2 electron followed the gradient poorly.", "The remaining notes are on the crystal's structure and ground state.", "Another structure of this formula, one from the Materials Project in space group Pna2_1, lies 20 meV per atom below the crystal."]}, "run_times": {"this_property": ["r²SCAN single point with electric field gradients (8 atoms, 400 k-points): 6 s on 4 vCPUs (AMD EPYC).", "r²SCAN single point (8 atoms, 400 k-points): 4 s on 4 vCPUs (AMD EPYC).", "Together these used 40 vCPU-seconds."]}}